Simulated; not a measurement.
{"formula": "Y3Zn2", "space_group": "P4/mbm", "property": "optical response and colour of a metal", "method": {"name": "r²SCAN", "program": "dft", "known_error": "In our tests on 21 metals, its reflectance near 633 nm missed the measured one by 4 percentage points in the median, but by 19 to 28 in copper, TiN and AuAl₂, and in an earlier test by 38 in VN."}, "notes": ["The spectrum is that of independent particles, without local fields or spin–orbit coupling. The free electrons' damping isn't calculated, but taken as 0.1 eV. The transitions between bands are smeared by 0.1 eV, and their lifetimes, which would smooth peaks and dips, are left out.", "A reflectance is a flat surface's at normal incidence, and the colour is that of its mirror reflection in daylight. They and ε are means over polarisations. The film is free-standing and has that mean ε, and the sunlight is AM1.5G. The sphere is far smaller than the wavelength, and a value for a range is a mean over photon energy.", "The lowest plasmon is taken as the first energy at which ε₁ rises through zero with an ε₂ under 2, or under 5 if that zero is sharp. The strongest peak of energy loss can lie far higher."], "caution": "The crystal's structure or ground state is in some doubt; see the notes after the results.", "structure": {"cell": {"a": 8.166, "c": 3.794}, "sites": [["Y", "2a", 0, 0, 0], ["Y", "4h", 0.1655, 0.6655, 0.5], ["Zn", "4g", 0.3692, 0.8692, 0]], "relaxed_in": "r²SCAN", "starting_structure": "a calculated one from the Alexandria database"}, "values": {"unscreened_plasma_energy_of_free_electrons_eV": 2.28, "least_unscreened_plasma_energy_over_polarisations_eV": 1.66, "polarisation_of_plasmon_and_onset": "along c", "lowest_plasmon_eV": 6.52, "interband_onset_eV": null, "reflectance_percent": {"450 nm": 41, "550 nm": 54, "633 nm": 61, "650 nm": 63}, "permittivity_at_633_nm": {"ε1": -7.0, "ε2": 9.9}, "interband_ε2": {"0.5 eV": 117, "0.75 eV": 54, "1 eV": 41, "1.25 eV": 26, "1.5 eV": 18, "2 eV": 9.5, "3 eV": 5.8, "5 eV": 7.2}, "plasmonic_quality_−ε1/ε2_at_633_nm": 0.71, "colour_CIELAB": {"L*": 78, "a*": 0, "b*": 13, "C*": 13}, "sunlight_absorbed_by_an_opaque_piece_percent": 39, "daylight_through_a_10_nm_film_percent": 43, "width_of_hyperbolic_range_eV": 0.0, "absorption_of_a_small_sphere_in_water_um2_per_um3": {"400 to 700 nm": 33, "700 to 1350 nm": 5.9}, "mean_interband_ε2_from_800_to_2500_nm": 45}, "ground_state": {"method": "r²SCAN", "program": "dft", "energy_above_hull_meV_per_atom": 49, "magnetic_order": "none"}, "notes_on_the_results": {"notes": ["The free electrons' plasma energy is 2.28 eV (1.7 across c and 3.2 along c). The plasmon is given for light polarised along c, where the crystal conducts best. That polarisation's ε₁ first rises through zero at 0.27 eV, but with an ε₂ of 166 that is too damped to count as a plasmon. The lowest zero that is sharp, or has little loss, is the plasmon at 6.52 eV. By axis, the lowest plasmons are: none under 8 eV (a zero at 3.17 eV is too damped) across c and 6.52 eV (a zero at 0.27 eV is too damped) along c.", "Up to 8 eV, the mean ε₂ of the transitions between bands has local peaks of 7.4 at 5.6 eV and 5.2 at 6.8 eV. For light polarised along c, the ε₂ of the transitions between bands is already over 1 at 0.3 eV, the lowest energy that is looked at, so no onset is given. A clear window, in which it stays under 1 just above the plasmon, is looked for only where the plasmon lies under 5 eV.", "At 633 nm, depending on the polarisation, it reflects 59% across c and 64% along c, a contrast of 5 points.", "Between 0.5 and 5 eV, a small sphere of it in water absorbs with its most prominent peak at 3.14 eV, where its cross-section for each volume is 49 μm² per μm³ and ε is −1.4 + 5.1i for the polarisation that absorbs most. By 5 eV that cross-section has risen further, to 60. The sphere's plasmon needs ε₁ near −3.5 and a small ε₂.", "From 3.56 eV to 4.01 eV, ε₁ is negative for one polarisation and positive for another, and that is the widest of several such stretches. But to count as hyperbolic it has to be larger in size than ε₂ in both, and no such range is 0.05 eV wide. Within that stretch it comes nearest at 3.88 eV, where ε is 2.4 + 6.5i across c and −0.33 + 6.1i along c.", "The remaining notes are on the crystal's structure and ground state.", "Another structure of this formula, one from Alexandria in space group P4/mmm, lies 25 meV per atom below the crystal."]}, "run_times": {"this_property": ["r²SCAN single point with independent-particle optics (10 atoms, 224 k-points, 112-point k-mesh for the optics, 159 bands, k·p interpolation between the k-points): 91 s on 4 vCPUs (Intel Xeon)."]}}